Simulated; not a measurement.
{"formula": "YCo2GeP", "space_group": "I4mm", "property": "plasma frequency and Fermi velocity", "method": {"name": "r²SCAN", "program": "The DFT code and BoltzTraP2 26.3.1", "known_error": "In our tests on 28 metals, its plasma frequencies missed the measured ones by 13% in the median and were mostly too high, most of all in the magnets Fe and FeSn, at 1.7 and 2.6 times the measured."}, "notes": ["BoltzTraP2 interpolated the bands from 264 irreducible k-points. The sums over the Fermi surface are at 300 K, without spin–orbit coupling. The plasma frequency is Drude's, unscreened. All electrons are taken to have one mean free path λ, which isn't calculated. Correlations that make electrons heavier are left out.", "These are the figures of the magnetic order that is given, and can change much with that order.", "The remaining notes are on the crystal's structure and ground state.", "r²SCAN can give a metal moments that are too large, or that the real one lacks, and can choose the wrong order."], "structure": {"cell": {"a": 3.923, "c": 9.569}, "sites": [["Y", "2a", 0, 0, 0], ["Co", "4b", 0, 0.5, 0.2396], ["Ge", "2a", 0, 0, 0.3702], ["P", "2a", 0, 0, 0.6334]], "relaxed_in": "r²SCAN", "starting_structure": "a calculated one from the Open Quantum Materials Database"}, "values": {"plasma_frequency_eV": 4.51, "rms_fermi_velocity_1e5_m_per_s": 5.2, "resistivity_times_mean_free_path_1e-16_ohm_m2": 13.0, "lowest_plasma_frequency_eV": 3.88, "highest_plasma_frequency_eV": 5.57, "resistivity_times_mean_free_path_along_best_axis_1e-16_ohm_m2": 9.09, "resistivity_times_mean_free_path_along_worst_axis_1e-16_ohm_m2": 16.6, "spin_polarisation_of_current_percent": 21}, "ground_state": {"method": "r²SCAN", "program": "dft", "energy_above_hull_meV_per_atom": 0, "magnetic_order": "ferromagnetic"}, "notes_on_the_results": {"notes": ["The plasma frequency is 3.88 eV in the ab plane and 5.57 along c, with a root mean square of 4.51.", "The resistivity times λ is 16.6 × 10⁻¹⁶ Ω m² in the ab plane and 9.09 along c, with a harmonic mean of 13.0.", "The mean plasma frequency is 3.52 eV for the majority spin and 2.83 eV for the minority spin, which add in squares. In these sums the two spins have 0.23 and 0.19 states per eV and atom, with root-mean-square velocities of 5.46 and 4.86 × 10⁵ m/s. With one relaxation time, the current's spin polarisation is 21%, in favour of the majority spin."]}, "run_times": {"this_property": ["r²SCAN single point with band energies (5 atoms, 1,200 k-points, bands at 100 k-points, spin-polarised): 28 s on 4 vCPUs (AMD EPYC).", "r²SCAN single point with band energies, 2 runs (5 atoms, 1,200 k-points, spin-polarised): 14 s (bands at 320 k-points) and 15 s (bands at 264 k-points) on 16 vCPUs (AMD EPYC).", "BoltzTraP2, band interpolation and Boltzmann transport, 2 runs (5 atoms, 8 bands): 11 s (100 irreducible k-points) and 12 s (264 irreducible k-points) on 4 vCPUs (AMD EPYC).", "Together these used 11 vCPU-minutes."]}}